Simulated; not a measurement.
{"formula": "RbK2Gd(PO4)2", "space_group": "P-3m1", "property": "relaxed structure and formation energy", "method": {"name": "r²SCAN", "program": "dft", "known_error": "On oxides and halides in our tests, it missed measured formation enthalpies by 0.07 eV per atom and volumes by 1% on average. Its competing phases and elements may have used any of our builds. Put on one zero, their energies agreed within 0.13 meV per atom in nine of ten, but about one magnetic run in fifty ended in another state."}, "notes": ["The hull is built from a list of measured and predicted phases of these elements, in the same method. Most of those were relaxed by a learned potential and then loosely by DFT, which in a few left the potential's cell as it was.", "A label such as O1 counts that element's sites, in the structure's order.", "Our list of phases has no other structure of this formula, so none was compared.", "The gap in r²SCAN is typically 20 to 30% too narrow, by our tests.", "r²SCAN can choose the wrong magnetic order, or give one to a crystal that really has none."], "caution": "Some of these results are doubtful; see the notes after them.", "structure": {"cell": {"a": 5.707, "c": 7.738}, "sites": [["Rb", "1a", 0, 0, 0], ["K", "2d", "1/3", "2/3", 0.2715], ["Gd", "1b", 0, 0, 0.5], ["P", "2d", "1/3", "2/3", 0.7452], ["O", "2d", "1/3", "2/3", 0.9397], ["O", "6i", 0.1866, 0.8134, 0.6722]], "relaxed_in": "r²SCAN", "before_relaxation": {"source": "a calculated one from the Open Quantum Materials Database", "space_group": "P-3m1", "cell": {"a": 5.702, "c": 7.518}, "sites": [["Rb", "1a", 0, 0, 0], ["K", "2d", "1/3", "2/3", 0.2907], ["Gd", "1b", 0, 0, 0.5], ["P", "2d", "1/3", "2/3", 0.752], ["O", "2d", "1/3", "2/3", 0.9529], ["O", "6i", 0.1862, 0.8138, 0.6742]]}}, "values": {"formation_energy_eV_per_atom": -2.782, "energy_above_hull_meV_per_atom": 11, "cohesive_energy_eV_per_atom": 5.35, "band_gap_eV": 4.57, "gap_is_direct": false, "least_direct_gap_eV": 4.63, "density_g_per_cm3": 3.89, "volume_Å3_per_atom": 15.59, "magnetic_order": "ferromagnetic", "kind_of_order_is_decided_in_this_method": false, "net_moment_μB_per_formula_unit": 7.0, "dimensions_of_bonding": 3, "is_polar": false, "nearest_neighbours_Å": {"P–O": 1.5, "Gd–O": 2.28, "K–O": 2.57, "Rb–O": 3.14}, "neighbours": {"Rb": "12 O (6 at 3.14 and 6 at 3.33 Å)", "K": "7 O (1 at 2.57 and 6 at 2.89 Å) [3 more O at 3.42 Å]", "Gd": "6 O at 2.28 Å [GdO₆ octahedron]", "P": "4 O (1 at 1.50 and 3 at 1.56 Å)", "O1": "1 P at 1.50 Å, 1 K at 2.57 Å and 3 Rb at 3.33 Å", "O2": "1 P at 1.56 Å, 1 Gd at 2.28 Å, 2 K at 2.89 Å and 1 Rb at 3.14 Å"}, "shortest_distances_of_other_pairs_Å": {"K–Gd": 3.74, "Rb–Gd": 3.87, "Rb–K": 3.91}, "lowest_mixture_of_other_formulas": [{"formula": "K3Gd(PO4)2", "space_group": "P2_1/m", "share_of_atoms": 0.667, "formation_energy_eV_per_atom": -2.807, "structure_is_from": "the Materials Project"}, {"formula": "Rb3Gd(PO4)2", "space_group": "P-3m1", "share_of_atoms": 0.333, "formation_energy_eV_per_atom": -2.765, "structure_is_by_analogy": true}], "energy_above_that_mixture_meV_per_atom": 11}, "notes_on_the_results": {"notes": ["DFT reaches this structure both by itself and after a learned potential has taken the relaxation's first steps. No distortion of lower symmetry was looked for, except any that an order of spins or orbitals brings, so the crystal may be unstable against one.", "Another state ties with parallel spins, which are shown by convention.", "The lowest orders that were compared lie within 1 meV per magnetic atom of each other, so in this method the crystal would order only below about 10 K, if at all, unless other pairs of spins couple more strongly.", "Through its 6 O, Gd shares corners with 6 P. Through its 4 O, P shares corners with 3 Gd. That count leaves out Rb and K.", "The formation energy is relative to bcc Rb, bcc K, ferromagnetic hcp Gd, black P (measured enthalpies usually start from red P or else from white P, which lies higher) and O₂ molecules.", "The magnetic order is undecided, since the lowest states are too close to rank with confidence.", "The band gap runs from the top of the valence bands at K in the majority spin to the bottom of the conduction bands at A in the other. The least direct gap within one spin lies at A."]}, "run_times": {"relaxation_and_ground_state": ["The learned potential PET-OMat, first guess at the structure, which DFT may not use (14 atoms): 11 s on 4 vCPUs (AMD EPYC).", "r²SCAN single point, 6 runs (spin-polarised): from 11 s (14 atoms, 48 k-points) to 23 s (28 atoms, 24 k-points, light settings) on 4 vCPUs, summing to 84 s.", "r²SCAN single point, 3 runs (spin-polarised): from 7 s (14 atoms, 240 k-points) to 13 s (28 atoms, 120 k-points) on 16 vCPUs, summing to 30 s.", "r²SCAN relaxation (14 atoms, 48 k-points, spin-polarised, 7 steps): 17 s on 16 vCPUs (Intel Xeon).", "r²SCAN relaxation (14 atoms, 36 k-points, spin-polarised, 6 steps): 26 s on 4 vCPUs (Intel Xeon).", "r²SCAN single point with band energies, 2 runs (14 atoms, 240 k-points, spin-polarised): 12 s (bands at 40 k-points) and 14 s (bands at 7 k-points) on 16 vCPUs.", "Together these used 28 vCPU-minutes."]}}